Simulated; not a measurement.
{"formula": "CrGa2", "space_group": "P4/mmm", "property": "altermagnetism and spin splitting", "method": {"name": "r²SCAN", "program": "dft", "known_error": "Its classing of a given order agreed with a second analysis for all 137 antiferromagnets in our tests, so it is as sure as the calculated order and structure."}, "notes": ["The remaining notes are on the crystal's structure and ground state.", "r²SCAN puts the magnetic metals Cr, Fe and Co too low in energy beside many of their compounds, so one that has been made can seem unstable, most of all where that element is among its competing phases.", "r²SCAN can give a metal moments that are too large, or that the real one lacks, and can choose the wrong order.", "r²SCAN's large moments on Cr made several metals' volumes over 5% too large in our tests."], "values": {"is_altermagnet": false, "largest_spin_moment_within_a_sphere_μB": 2.68}, "structure": {"cell": {"a": 4.379, "c": 2.682}, "sites": [["Cr", "1a", 0, 0, 0], ["Ga", "2e", 0, 0.5, 0.5]], "relaxed_in": "r²SCAN", "starting_structure": "a calculated one from the Open Quantum Materials Database"}, "ground_state": {"method": "r²SCAN", "program": "dft", "energy_above_hull_meV_per_atom": 37, "magnetic_order": "antiferromagnetic"}, "notes_on_the_results": {"notes": ["In the calculated order, spins are opposed in all of the Cr–Cr pairs at 2.68 Å. The real crystal's pattern can be another.", "It isn't an altermagnet, since a translation takes one spin's atoms to the other's, which makes the two spins' bands the same at every k-point. None of the orders that were searched is one."]}}